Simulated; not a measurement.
{"formula": "Mn2Co4Ga2C", "space_group": "I4/mmm", "property": "magnetic moments under pressure", "method": {"name": "r²SCAN, from cells of slightly less and more volume with the shape and atoms relaxed, at 0 K", "program": "dft", "known_error": "In our tests of r²SCAN on three strongly magnetic metals, the net moment's fall with pressure was within 12% of the measured one in two of them, but three times too small in YFe₂, and in 29 crystals whose d ln m/d ln V was 1 or more, another meta-GGA found no magnetic order in half, and typically differed by a factor of two in the rest."}, "notes": ["The remaining notes are on the crystal's structure and ground state.", "r²SCAN puts the magnetic metals Cr, Fe and Co too low in energy beside many of their compounds, so one that has been made can seem unstable, most of all where that element is among its competing phases.", "r²SCAN can give a metal moments that are too large, or that the real one lacks, and can choose the wrong order."], "values": {"log_moment_slope_with_log_volume": 0.4, "hydrostatic_bulk_modulus_GPa": 198}, "structure": {"cell": {"a": 5.575, "c": 6.509}, "sites": [["Mn", "4e", 0, 0, 0.2889], ["Co", "8h", 0.2439, 0.2439, 0], ["Ga", "4d", 0, 0.5, 0.25], ["C", "2a", 0, 0, 0]], "relaxed_in": "r²SCAN", "starting_structure": "a calculated one from the Alexandria database"}, "ground_state": {"method": "r²SCAN", "program": "dft", "energy_above_hull_meV_per_atom": 37, "magnetic_order": "ferromagnetic"}, "notes_on_the_results": {"notes": ["With 2% less and more volume (steps of 0.02 in ln V), and the shape and atoms relaxed, in the same magnetic order, the pressure changes by +4.16 and −3.76 GPa, which is a bulk modulus of 198 GPa. Each 1% of volume changes a by 0.34% and c by 0.32%.", "The integral of the spin density's size, which is 1.33 μB per atom, changes by −0.76% when squeezed and by +0.83% when stretched, so d ln m/d ln V is 0.40. The net moment changes by −0.004 and +0.014 μB per formula unit."]}, "run_times": {"this_property": ["r²SCAN relaxation in a fixed cell, 5 runs (9 atoms, 10×10×10 k-mesh, spin-polarised): from 19 s (1 step) to 32 s (2 steps) on 16 vCPUs (Intel Xeon), summing to 2.2 min."]}}